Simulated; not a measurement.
{"film": "amorphous In–Ga–Zn oxide (In:Ga:Zn = 2:1:2)", "defect": "an oxygen vacancy", "method": "Plane-wave PAW DFT in VASP 6.6.1, with the potentials In_d, Ga_d_GW, Zn, O and H, at 450 eV, in a periodic amorphous cell of about 72 metal atoms, made self-consistent at the one k-point (¼, ¼, ¼). Each run begins with a rough one in PBEsol, which in a charged cell gives a BRMIX warning, as it starts from neutral atoms. Every run is a single point at a structure that r²SCAN relaxed in our DFT code, in a cell that a learned potential had quenched. A defect's structure is a minimum from a search about one site. It needn't be the lowest there, nor its charge the stable one. The cell has one defect for about 100 O, and a uniform background cancels any charge. Its O are matched to the perfect film's by the least movement, which also names any vacant site, and a distance from the defect is from the nearest of that site and its H. r²SCAN and LAK are meta-GGAs, and HSE06 is a screened hybrid. A hyperfine coupling, as ESR or ENDOR sees it, is between the cell's one unpaired electron and a nucleus, with the atoms at rest, scalar relativity and no spin–orbit coupling. It has an isotropic (Fermi contact) part and a dipolar one, and its principal values include both. The core's polarisation is included for O, and left out for the metals. The nuclear g-factors are 5.586 for ¹H, −0.758 for ¹⁷O, 1.231 for ¹¹⁵In, 1.344 for ⁶⁹Ga and 0.350 for ⁶⁷Zn, from PySCF's table. An atom's spin is that within its own sphere, so the atoms' spins add up to less than one, and H's small sphere holds only about 37% of a neutral H atom's. The spread is the share of the atoms over which the spin lies, by the participation ratio of their spins' sizes. The pattern's standard deviation is that in field of all the ESR lines together, resolved splittings included, from the couplings of all the cell's In, Ga and H, taken as those isotopes, over all directions, at a g of 2 and in a much greater field. It isn't one line's width, and where one nucleus gives most of it, ESR may see separate lines. In, Ga and Zn count as bonded to O within 2.65, 2.35 and 2.5 Å, and to H within 2.45, 2.2 and 2.25, and H to O within 1.3.", "film's_making": "The film is modelled by 7 cubic, periodic and stoichiometric cells of 161 atoms, with no surface and no hydrogen of their own. A learned potential cooled each from a melt, at 10 K/ps from 1,900 to 700 K, at no pressure. 1 more of this film's cells was dropped for beginning to crystallise. r²SCAN relaxed the cells to zero pressure, though a cube keeps a shear stress of about 1 GPa, and aged them: it put a vacancy (neutral, and +2) or a proton at each O, or a hydride beside each metal atom, relaxed, undid that and relaxed again, and kept any form that was over 0.04 eV lower with no O–O or metal–metal bond. A wider search can still find lower ones. A sputtered or ALD film isn't made so, and its structure may differ.", "known_errors": "Such a form is almost never the stable one, and many sites have none. Of about 2,100, 99% lay over the mean of the two neighbouring charges in HSE06, and a neutral H atom by 1.7 to 3.2 eV. In eight small radicals in r²SCAN, each element's largest principal values were on average within 3% of those of PySCF with all electrons. In another, whose spin lies in a p orbital of O, r²SCAN's isotropic part there was 50% too large, and HSE06's 4%. At a Zn with spin in its d shell, the core's term that is left out can exceed the isotropic coupling. In six defects' cells in r²SCAN, four k-points moved the largest isotropic coupling by at most 3%, though in three the gap closed, so a larger cell, which wasn't tried, might not hold the electron so. LAK's and HSE06's values are at r²SCAN's structure, and would differ at their own. No second code has repeated a film.", "lab_check": "Against the largest principal values at ten nuclei, of interstitial Zn in ZnSe, H in CaF₂, muonium in MgO and the radicals ZnH, GaO and InO, HSE06's median miss was 5%, with eight within 30%, which passes our bars of 15% and three quarters. r²SCAN's was 5%, and LAK's 6%. But the only Ga and In among them, in GaO and InO, were 46 and 68% too small in HSE06, 30 and 44% in r²SCAN, and 10 and 12% in LAK. We found no measured coupling of a vacancy, or in a film.", "series": "Hyperfine couplings: oxygen vacancies in amorphous In–Ga–Zn oxide (In:Ga:Zn = 2:1:2)", "cell": {"name": "cell 4, site 146, from a later search", "atoms_with_no_defect": "In28 Ga14 Zn28 O91", "side_Å": 12.72, "film's_density_g/cm³": 6.03}, "charge": "+1", "metals_about_the_vacant_site_in_the_perfect_film": "InGaZn", "atoms_within_4_Å_of_the_defect_or_described_below,_by_their_numbers_in_this_cell,_xyz_in_Å": "the vacant site: 0.00 0.00 0.00; In 2: -1.94 -0.84 -0.24; Zn 62: -0.21 -0.44 2.15; Ga 40: -0.47 2.27 -1.05; O 157: -2.02 1.26 -0.98; O 139: 1.08 -2.00 1.79; O 118: 0.67 1.75 -2.35; O 95: -0.07 3.12 0.46; O 135: -2.05 1.29 2.10; O 99: -1.33 -2.91 -0.21; O 84: 0.73 0.95 3.04; O 122: -2.32 -1.17 -2.23; O 121: 2.22 -2.37 -1.14; Zn 65: 0.14 -3.17 -1.35; Zn 66: -0.74 -2.96 1.70; O 80: 3.29 0.72 1.16; In 27: -0.43 2.67 2.48; Zn 51: -3.06 1.96 0.61; Zn 45: 1.90 0.38 -3.14; Ga 34: 2.14 -2.97 0.60; O 88: -1.51 -1.72 3.03; O 114: -3.71 -1.26 0.74; In 0: -5.51 -0.68 -0.08; In 25: -0.93 -2.49 4.93", "about_this_form": ["In r²SCAN this form's highest filled level lies over the conduction edge or within 0.6 eV of it, so in a larger cell the band may take its electrons.", "The perfect film here is a lower form of the cell, to which the search for this defect led."], "electrons": "one more than O²⁻, OH⁻, H⁻ and H₂ need", "spin's_spread": {"r²SCAN": 0.056, "LAK": 0.052, "HSE06": 0.044}, "atom_with_the_most_spin_in_its_sphere": {"r²SCAN": "In 2", "LAK": "In 2", "HSE06": "In 2"}, "nuclei,_which_are_any_H_and_the_atoms_with_the_most_spin_or_contact_density": [{"nucleus": "¹¹⁵In of atom 2", "neighbours": "O at 2.05, 2.07, 2.16 and 2.23 Å; nearest metal Zn at 2.98 Å", "from_the_defect_Å": 2.13, "in_the_perfect_film": "O at 2.06, 2.06, 2.12, 2.14 and 2.27 Å; nearest metal Ga at 3.02 Å", "moved_from_there_Å": 0.08, "spin_in_s,_p_and_d": {"r²SCAN": "0.095 0.075 0.005", "LAK": "0.102 0.084 0.002", "HSE06": "0.115 0.078 0.007"}, "isotropic_coupling_MHz": {"r²SCAN": 2908, "LAK": 2941, "HSE06": 3209}, "principal_values_MHz": {"r²SCAN": [2829, 2832, 3063], "LAK": [2855, 2859, 3109], "HSE06": [3122, 3125, 3381]}}, {"nucleus": "⁶⁷Zn of atom 62", "neighbours": "O at 1.90, 2.03 and 2.06 Å; nearest metal Zn at 2.61 Å", "from_the_defect_Å": 2.2, "in_the_perfect_film": "O at 1.90, 1.93, 1.96 and 2.09 Å; nearest metal In at 3.09 Å", "moved_from_there_Å": 1.62, "spin_in_s,_p_and_d": {"r²SCAN": "0.033 0.032 0.009", "LAK": "0.033 0.034 0.009", "HSE06": "0.035 0.033 0.008"}, "isotropic_coupling_MHz": {"r²SCAN": 148, "LAK": 144, "HSE06": 152}, "principal_values_MHz": {"r²SCAN": [141, 142, 162], "LAK": [135, 137, 159], "HSE06": [145, 145, 166]}}, {"nucleus": "¹⁷O of atom 157", "neighbours_(and_how_many_O_each_metal_has)": "Ga at 1.85 Å (4 O), Zn at 2.02 Å (4 O), In at 2.23 Å (4 O), In at 2.34 Å (6 O)", "from_the_defect_Å": 2.58, "in_the_perfect_film": "Ga at 1.90 Å (4 O), Zn at 1.99 Å (4 O), In at 2.23 Å (6 O), In at 2.27 Å (5 O)", "moved_from_there_Å": 0.17, "spin_in_s,_p_and_d": {"r²SCAN": "0.006 0.050 0.000", "LAK": "0.006 0.055 0.000", "HSE06": "0.006 0.051 0.000"}, "isotropic_coupling_MHz": {"r²SCAN": -50.4, "LAK": -52.0, "HSE06": -53.9}, "principal_values_MHz": {"r²SCAN": [-40.4, -40.5, -70.1], "LAK": [-41.7, -42.1, -72.1], "HSE06": [-43.4, -43.5, -74.7]}}, {"nucleus": "¹⁷O of atom 99", "neighbours_(and_how_many_O_each_metal_has)": "Zn at 1.88 Å (4 O), Zn at 2.01 Å (4 O), In at 2.16 Å (4 O), In at 2.21 Å (5 O)", "from_the_defect_Å": 3.21, "in_the_perfect_film": "Zn at 1.88 Å (4 O), Zn at 2.01 Å (4 O), In at 2.14 Å (5 O), In at 2.26 Å (5 O)", "moved_from_there_Å": 0.17, "spin_in_s,_p_and_d": {"r²SCAN": "0.008 0.045 0.000", "LAK": "0.008 0.048 0.000", "HSE06": "0.009 0.046 0.000"}, "isotropic_coupling_MHz": {"r²SCAN": -70.3, "LAK": -70.7, "HSE06": -76.7}, "principal_values_MHz": {"r²SCAN": [-61.4, -61.4, -88.1], "LAK": [-62.0, -62.3, -87.9], "HSE06": [-67.1, -67.4, -95.6]}}, {"nucleus": "¹¹⁵In of atom 25", "neighbours": "O at 2.08, 2.13, 2.13, 2.17, 2.34 and 2.50 Å; nearest metal Ga at 2.88 Å", "from_the_defect_Å": 5.6, "in_the_perfect_film": "O at 2.07, 2.09, 2.15, 2.18, 2.36 and 2.53 Å; nearest metal Ga at 2.88 Å", "moved_from_there_Å": 0.03, "spin_in_s,_p_and_d": {"r²SCAN": "0.003 0.002 0.001", "LAK": "0.003 0.002 0.001", "HSE06": "0.003 0.002 0.001"}, "isotropic_coupling_MHz": {"r²SCAN": 106, "LAK": 88, "HSE06": 94}, "principal_values_MHz": {"r²SCAN": [104, 104, 111], "LAK": [86, 86, 93], "HSE06": [91, 91, 99]}}, {"nucleus": "¹¹⁵In of atom 0", "neighbours": "O at 2.06, 2.16, 2.17, 2.26, 2.32 and 2.55 Å; nearest metal Zn at 3.23 Å", "from_the_defect_Å": 5.55, "in_the_perfect_film": "O at 2.07, 2.16, 2.18, 2.23, 2.36 and 2.53 Å; nearest metal Zn at 3.24 Å", "moved_from_there_Å": 0.02, "spin_in_s,_p_and_d": {"r²SCAN": "0.004 0.001 0.001", "LAK": "0.003 0.001 0.001", "HSE06": "0.004 0.001 0.001"}, "isotropic_coupling_MHz": {"r²SCAN": 112, "LAK": 91, "HSE06": 106}, "principal_values_MHz": {"r²SCAN": [110, 111, 116], "LAK": [89, 89, 94], "HSE06": [104, 104, 110]}}], "ESR_pattern's_standard_deviation_mT": {"whole": {"r²SCAN": 299.4, "LAK": 302.6, "HSE06": 330.1}, "without_the_nucleus_that_adds_most": {"r²SCAN": 22.3, "LAK": 18.0, "HSE06": 19.8}}, "run_times": ["r²SCAN single point with spin, and hyperfine couplings, in VASP (160 atoms): 1,881 s on 16 vCPUs (Intel Xeon).", "LAK single point with spin, and hyperfine couplings, in VASP (160 atoms): 4,268 s on 16 vCPUs (AMD EPYC).", "HSE06 single point with spin, and hyperfine couplings, in VASP (160 atoms): 4,476 s on 32 vCPUs (AMD EPYC)."]}